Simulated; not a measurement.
{"material": "amorphous Si₉₅B₅ oxynitride with 5% N", "nominal_atomic_percent": {"B": 1.71, "N": 3.29, "O": 62.54, "Si": 32.46}, "how_its_cells_were_made": "The learned potential PET-MAD-S 1.6 cooled 6 melts of about 101 atoms (starting temperature 4300 to 4500 K) at 120 K/ps, with its pressure corrected to DFT's, to 45% of their starting temperature, and then to 300 K in a few ps. VASP, in r²SCAN+rVV10 without spin, then relaxed each glass's atoms and volume at 0 K. Springs kept the hot anions from pairing. So fast a quench leaves more disorder than a real glass has, and the composition may really crystallise or unmix.", "cell": "Number 3 of 6. One cell's values scatter about the glass's.", "atoms_in_the_cell": {"B": 3, "N": 3, "O": 64, "Si": 32}, "structure": {"method": "A learned potential's quench, last relaxed in r²SCAN+rVV10 by our DFT code.", "cubic_cell_side_angstrom": 11.507, "positions_angstrom": {"B": [[4.28, 5.69, 2.72], [0.75, 0.45, 4.02], [0.6, 11.04, 10.79]], "N": [[5.77, 3.08, 7.59], [0.87, 1.66, 7.39], [6.97, 7.07, 7.14]], "O": [[6.52, 0.64, 6.92], [11.08, 4.33, 0.7], [3.71, 8.13, 10.35], [8.09, 2.3, 8.52], [1.4, 3.94, 10.41], [1.08, 4.37, 7.78], [9.67, 3.75, 10.05], [5.44, 5.55, 9.1], [3.21, 0.82, 1.21], [10.21, 3.35, 7.43], [5.55, 7.74, 0.8], [8.84, 5.66, 0.17], [4.25, 7.54, 7.88], [0.32, 3.54, 5.41], [0.64, 6.14, 5.58], [1.07, 5.18, 3.28], [6.05, 0.91, 9.46], [1.78, 3.01, 1.33], [5.21, 10.29, 8.18], [1.79, 5.65, 0.86], [8.82, 3.21, 1.03], [1.82, 8.44, 8.49], [7.34, 4.69, 5.81], [0.43, 10.5, 7.73], [10.16, 0.5, 8.74], [8.99, 1.12, 11.04], [5.92, 9.97, 5.54], [2.17, 9.37, 6.09], [3.32, 6.66, 2.7], [3.93, 11.46, 6.28], [5.16, 3.35, 4.88], [1.0, 0.39, 9.82], [4.87, 5.18, 6.82], [10.53, 7.72, 4.15], [3.7, 10.02, 4.11], [3.93, 9.79, 0.91], [1.05, 0.94, 2.77], [1.55, 10.55, 0.15], [10.79, 10.67, 10.94], [3.43, 3.71, 8.84], [5.8, 8.49, 3.38], [2.74, 4.37, 5.07], [9.99, 0.85, 1.9], [7.75, 7.22, 2.1], [8.52, 10.87, 3.39], [10.94, 0.17, 4.29], [7.41, 1.15, 1.72], [9.48, 6.35, 6.13], [5.9, 9.71, 10.6], [1.01, 7.74, 2.44], [8.32, 10.42, 9.99], [3.85, 11.27, 10.34], [1.73, 0.15, 4.89], [5.89, 11.05, 3.1], [10.8, 9.82, 2.52], [5.6, 5.98, 2.73], [10.18, 7.55, 1.44], [11.3, 8.25, 6.67], [3.2, 2.14, 3.51], [8.17, 8.1, 11.17], [3.95, 4.37, 2.74], [7.46, 10.15, 1.1], [2.46, 6.07, 9.27], [8.38, 4.98, 8.16]], "Si": [[7.3, 11.19, 2.36], [5.93, 4.01, 6.12], [1.03, 9.13, 7.23], [9.1, 3.59, 8.53], [10.98, 8.22, 2.67], [5.56, 6.59, 7.75], [0.27, 3.11, 7.02], [2.85, 10.64, 5.36], [1.76, 6.32, 2.34], [2.02, 4.52, 9.05], [8.07, 5.87, 6.81], [8.76, 7.11, 0.84], [6.65, 1.72, 8.13], [5.24, 11.03, 9.59], [1.17, 4.8, 4.86], [4.66, 8.74, 11.45], [9.6, 11.46, 10.13], [10.83, 7.1, 5.64], [3.04, 7.53, 8.97], [4.82, 4.26, 8.33], [3.07, 11.04, 0.27], [10.08, 11.18, 3.02], [1.15, 4.21, 0.46], [6.17, 7.4, 2.28], [3.75, 3.53, 4.1], [8.83, 1.61, 1.06], [5.31, 9.86, 4.04], [2.32, 1.76, 2.19], [5.42, 10.97, 6.7], [0.27, 0.5, 8.32], [7.57, 9.58, 11.12], [9.6, 4.25, 0.07]]}}, "density": {"method": "The volume that VASP's r²SCAN+rVV10 gave after the learned potential's quench.", "known_error": "It was 4% from the measured density (root mean square) in 45 oxide glasses and dense films.", "g_per_cm3": 2.18}, "thermal_conductivity": {"method": "Calculated by the harmonic theory of Allen and Feldman, in r²SCAN+rVV10 without spin, by our plane-wave PAW DFT code. That relaxed the cell's atoms again at its volume, to 0.003 eV/Å, and found its force constants by perturbation theory, at 500 eV and Γ. They were interpolated to 4×4×4 wavevectors, with the long-ranged forces of the Born charges. A mode's diffusivity sums its couplings to the others by the heat flux, and we gave that sum's delta function a Gaussian's standard deviation of 1.5 meV, which is four spacings of the lower half of the modes. The modes have Bose–Einstein statistics, and the structure is frozen at every temperature. Anharmonicity, the long free paths of sound waves, any electrons' heat and a film's interfaces are left out.", "known_error": "It usually reads low, and it failed its check on films. For about 55 bulk oxide glasses at room temperature, it gave a median 0.8 of the measured value, and 0.65 to 1.1 for eight in ten. About a quarter of those were measured as diffusivities, which we multiplied by our own heat capacities. For 19 oxide and nitride films the median was 0.8 too, but that range was 0.5 to 1.6, and it predicted the changes between one laboratory's films no better than assuming none. In–Zn and In–Ga–Zn oxides read 0.45 to 0.75, and no oxide of Hf or Zr could be checked. Other temperatures are nearly unchecked, and the cold values can be much lower still, as Si₃N₄'s was at 100 K.", "at_300_k_w_per_m_k": 0.904, "along_x_y_and_z_at_300_k_w_per_m_k": [1.02, 0.847, 0.849], "by_temperature_w_per_m_k": {"100 K": 0.46, "150 K": 0.633, "200 K": 0.753, "250 K": 0.839, "300 K": 0.904, "400 K": 0.993, "500 K": 1.05, "600 K": 1.08}}, "dielectric_response": {"method": "Perturbation theory in r²SCAN+rVV10 by our DFT code, on a shifted 2×2×2 mesh, with the ions' part from the harmonic modes at Γ. One soft mode can dominate that part in a cell.", "known_error": "These weren't themselves checked against measurements. In 356 oxide cells both constants were a median 2% above those of a method in VASP, whose static constant erred by about 25% against measured oxides. That one was 1.6 to 1.8 times too high for five of nine films with much La or Zr, and only 0.4 to 0.6 of the four highest measured constants, those of Nb₂O₅, SrTa₂O₆, LaLuO₃ and a bismuth borate.", "electronic_dielectric_constant": 2.18, "static_dielectric_constant": 3.8, "mean_born_charges_e": {"B": 2.09, "N": -1.73, "O": -1.6, "Si": 3.17}}, "run_times": ["r²SCAN+rVV10 relaxation, perturbation theory with a field and Allen–Feldman sums in our DFT code (102 atoms): 582 s on 16 vCPUs (AMD EPYC)."]}